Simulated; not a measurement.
{"formula": "C20H22O4", "space_group": "C2", "property": "relaxed structure and formation energy", "method": {"name": "r²SCAN+rVV10", "program": "dft", "known_error": "On molecular and organic crystals with hydrogen in our tests, none with a Hubbard U, it put 14 formation energies 0.1 eV per atom below their measured enthalpies, and made volumes 5% too small, on average. Its competing phases and elements may have used any of our builds. Put on one zero, their energies agreed within 0.13 meV per atom in nine of ten, but about one magnetic run in fifty ended in another state."}, "notes": ["The hull is built from a list of measured and predicted phases of these elements, in the same method. Most of those were relaxed by a learned potential and then loosely by DFT, which in a few left the potential's cell as it was.", "The formation energy leaves out zero-point energy, which matters with so much hydrogen.", "The cohesive energy is relative to free atoms, and not to free molecules.", "An organic compound can lie far above the hull and still keep, since its bonds change only over high barriers.", "The groups are judged by their atoms' distances, and leave out bonds to metals.", "A label such as C1 counts that element's sites, in the structure's order.", "The formation energy is relative to graphite, H₂ molecules and O₂ molecules.", "Our list of phases has no other structure of this formula, so none was compared."], "caution": "Some of these results are doubtful; see the notes after them.", "structure": {"cell": {"a": 10.099, "b": 6.339, "c": 12.693, "beta": 92.92}, "sites": [["C", "4c", 0.0508, 0, 0.0431], ["C", "4c", 0.0505, 0.6147, 0.683], ["C", "4c", 0.0749, 0.1704, 0.1041], ["C", "4c", 0.1178, 0.2405, 0.655], ["C", "4c", 0.1384, 0.8125, 0.0601], ["C", "4c", 0.1694, 0.4638, 0.6768], ["C", "4c", 0.1778, 0.1725, 0.1904], ["C", "4c", 0.2252, 0.8056, 0.1562], ["C", "4c", 0.2448, 0.9712, 0.2216], ["C", "4c", 0.2538, 0.5292, 0.5845], ["H", "4c", 0.0121, 0.599, 0.3896], ["H", "4c", -0.0101, 0.5737, 0.7487], ["H", "4c", 0.0198, 0.3166, 0.0925], ["H", "4c", 0.0585, 0.2396, 0.5806], ["H", "4c", 0.0545, 0.1855, 0.7165], ["H", "4c", 0.0825, 0.778, 0.691], ["H", "4c", 0.1607, 0.9249, 0.4217], ["H", "4c", 0.1985, 0.1275, 0.649], ["H", "4c", 0.1933, 0.5173, 0.511], ["H", "4c", 0.2113, 0.1911, 0.407], ["H", "4c", 0.2269, 0.1548, 0.8297], ["O", "4c", 0.1405, 0.6709, 0.9945], ["O", "4c", 0.203, 0.3394, 0.2358]], "relaxed_in": "r²SCAN+rVV10", "before_relaxation": {"source": "a measured one from the Crystallography Open Database", "space_group": "C2", "cell": {"a": 10.392, "b": 6.462, "c": 13.048, "beta": 94.84}, "sites": [["C", "4c", 0.0508, 0, 0.0434], ["C", "4c", 0.0515, 0.6069, 0.6854], ["C", "4c", 0.0748, 0.1658, 0.1033], ["C", "4c", 0.1181, 0.2409, 0.6571], ["C", "4c", 0.1374, 0.8162, 0.0593], ["C", "4c", 0.1685, 0.4619, 0.6796], ["C", "4c", 0.1788, 0.1685, 0.1888], ["C", "4c", 0.2239, 0.8077, 0.1556], ["C", "4c", 0.2451, 0.969, 0.2198], ["C", "4c", 0.2477, 0.5267, 0.5904], ["H", "4c", 0.005, 0.5974, 0.38], ["H", "4c", 0.011, 0.5844, 0.747], ["H", "4c", 0.027, 0.2824, 0.102], ["H", "4c", 0.06, 0.2304, 0.589], ["H", "4c", 0.066, 0.1904, 0.709], ["H", "4c", 0.077, 0.7464, 0.694], ["H", "4c", 0.173, 0.9404, 0.418], ["H", "4c", 0.195, 0.1474, 0.646], ["H", "4c", 0.2, 0.5184, 0.522], ["H", "4c", 0.226, 0.1614, 0.4], ["H", "4c", 0.236, 0.1894, 0.827], ["O", "4c", 0.1393, 0.6798, 0.9942], ["O", "4c", 0.2044, 0.3319, 0.2325]]}}, "values": {"formation_energy_eV_per_atom": -0.172, "energy_above_hull_meV_per_atom": 205, "cohesive_energy_eV_per_atom": 4.89, "band_gap_eV": 1.62, "gap_is_direct": false, "least_direct_gap_eV": 1.66, "density_g_per_cm3": 1.34, "volume_Å3_per_atom": 8.82, "magnetic_order": "none", "covalent_groups_of_non_metals_per_formula_unit": {"C20H22O4": 1}, "dimensions_of_bonding": 0, "is_polar": true, "nearest_neighbours_Å": {"C–H": 1.08, "C–O": 1.22, "C–C": 1.34}, "neighbours": {"C1 and C9": "3 C at 1.34 to 1.52 Å", "C2, C4 and C10": "3 H at 1.09 Å and 1 C at 1.53 to 1.54 Å", "C3 and C8": "1 H at 1.08 to 1.09 Å and 2 C at 1.34 to 1.47 Å (C–C–C 122 to 124°)", "C5 and C7": "1 O at 1.22 to 1.23 Å and 2 C at 1.47 to 1.49 Å", "C6": "4 C (1 at 1.52, 1 at 1.53 and 2 at 1.54 Å)", "H1, H2, H3, H4, H5, H6, H7, H8, H9, H10 and H11": "1 C at 1.08 to 1.09 Å", "O1 and O2": "1 C at 1.22 to 1.23 Å"}, "lowest_mixture_of_other_formulas": [{"formula": "CH4", "space_group": "I-43m", "share_of_atoms": 0.38, "formation_energy_eV_per_atom": -0.258, "structure_is_from": "the Materials Project"}, {"formula": "C", "share_of_atoms": 0.359}, {"formula": "H2O", "space_group": "R-3", "share_of_atoms": 0.261, "formation_energy_eV_per_atom": -1.067, "structure_is_from": "the Materials Project"}], "energy_above_that_mixture_meV_per_atom": 205}, "measured": ["Measured at 200 K: a = 10.392 Å, b = 6.462 Å, c = 13.048 Å and β = 94.84° (Hayashi et al., Organic letters, 2007; COD 1505621). The relaxed volume is 7.0% smaller. In the measured cell, the relaxed fractional coordinates put every atom but H within 0.11 Å of its measured place, and every H within 0.26 Å. A measured place of H is often rough, above all where it was found with X-rays, which hardly see H and put it too near the atom that it is bonded to.", "Measured: volume 9.49 Å³/atom (200 K, diffraction)."], "notes_on_the_results": {"notes": ["DFT reaches this structure both by itself and after a learned potential has taken the relaxation's first steps. No distortion of lower symmetry was looked for, except any that an order of spins or orbitals brings, so the crystal may be unstable against one.", "Its volume ends 7% smaller than in the measured structure from which it began. The calculation leaves out thermal and zero-point expansion.", "The strongest bonds, judged by their lengths, form separate C₂₀H₂₂O₄ groups, and the shortest contact between those is H–O at 2.29 Å. Between atoms other than H it is C–O at 3.05 Å.", "No moments survive from a start with parallel spins.", "The band gap is indirect, from the zone-boundary point k = (0.5, 0.5, 0) to a point near k = (0, 0.67, 0.5). The least direct gap lies at a point near k = (0, 0.56, 0.5). Here k is in the reciprocal axes of the conventional cell.", "In our tests on crystals of molecules, so narrow a gap in r²SCAN+rVV10 was typically 25 to 40% narrower than HSE06's, which may itself be too narrow."]}, "run_times": {"relaxation_and_ground_state": ["The learned potential PET-MAD, first guess at the structure, which DFT may not use (46 atoms): 34 s on 4 vCPUs (AMD EPYC).", "r²SCAN+rVV10 single point, 2 runs (46 atoms, 24 k-points, spin-polarised): 7 to 21 s each on 16 vCPUs.", "r²SCAN+rVV10 relaxation, 4 runs (46 atoms): from 12 s (18 k-points, 5 steps) to 51 s (24 k-points, 14 steps) on 16 vCPUs (Intel Xeon), summing to 2.0 min.", "r²SCAN+rVV10 single point with band energies, 3 runs (46 atoms, 24 k-points): from 8 s (bands at 44 k-points) to 16 s (bands at 35 k-points) on 16 vCPUs, summing to 36 s.", "Together these used 52 vCPU-minutes."]}}